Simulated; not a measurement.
{"formula": "Mo15Se19", "space_group": "R-3c", "property": "plasma frequency and Fermi velocity", "method": {"name": "r²SCAN", "program": "The DFT code and BoltzTraP2 26.3.1", "known_error": "In our tests on 28 metals, its plasma frequencies missed the measured ones by 13% in the median and were mostly too high, most of all in the magnets Fe and FeSn, at 1.7 and 2.6 times the measured."}, "notes": ["BoltzTraP2 interpolated the bands from 1008 irreducible k-points. The sums over the Fermi surface are at 300 K, without spin–orbit coupling. The plasma frequency is Drude's, unscreened. All electrons are taken to have one mean free path λ, which isn't calculated. Correlations that make electrons heavier are left out."], "structure": {"cell": {"a": 9.647, "c": 59.134}, "sites": [["Mo", "18e", 0.1592, 0, 0.25], ["Mo", "36f", 0.0114, 0.164, 0.7113], ["Mo", "36f", 0.0192, 0.1671, 0.9803], ["Se", "12c", 0, 0, 0.0539], ["Se", "12c", 0, 0, 0.1772], ["Se", "18e", 0.6904, 0, 0.25], ["Se", "36f", 0.0083, 0.3744, 0.6825], ["Se", "36f", 0.01, 0.37, 0.9517]], "relaxed_in": "r²SCAN", "starting_structure": "a measured one from the Crystallography Open Database"}, "values": {"plasma_frequency_eV": 0.66, "rms_fermi_velocity_1e5_m_per_s": 0.99, "resistivity_times_mean_free_path_1e-16_ohm_m2": 123, "lowest_plasma_frequency_eV": 0.51, "highest_plasma_frequency_eV": 0.73, "resistivity_times_mean_free_path_along_best_axis_1e-16_ohm_m2": 107, "resistivity_times_mean_free_path_along_worst_axis_1e-16_ohm_m2": 174}, "ground_state": {"method": "r²SCAN", "program": "dft", "energy_above_hull_meV_per_atom": 49, "magnetic_order": "none"}, "notes_on_the_results": {"notes": ["The plasma frequency is 0.73 eV in the ab plane and 0.51 along c, with a root mean square of 0.66. On their own k-mesh, these sums have 0.40 states per eV and atom at the Fermi level.", "The resistivity times λ is 107 × 10⁻¹⁶ Ω m² in the ab plane and 174 along c, with a harmonic mean of 123."]}, "run_times": {"this_property": ["r²SCAN single point with band energies, 20 runs (68 atoms, 32 k-points): from 51 s (bands at 10 k-points) to 11 min (bands at 252 k-points) on 16 vCPUs (AMD EPYC), summing to 2.3 h.", "BoltzTraP2, band interpolation and Boltzmann transport, 6 runs (68 atoms): from 3 s (20 bands, 10 irreducible k-points) to 12 s (21 bands, 1,008 irreducible k-points) on 4 vCPUs (AMD EPYC), summing to 28 s.", "Together these used 37 vCPU-hours."]}}